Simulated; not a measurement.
{"formula": "C10H12Br6N4O", "space_group": "Fdd2", "property": "relaxed structure and formation energy", "method": {"name": "r²SCAN+rVV10", "program": "dft", "known_error": "On molecular and organic crystals with hydrogen in our tests, none with a Hubbard U, it put 14 formation energies 0.1 eV per atom below their measured enthalpies, and made volumes 5% too small, on average. Its competing phases and elements may have used any of our builds. Put on one zero, their energies agreed within 0.13 meV per atom in nine of ten, but about one magnetic run in fifty ended in another state."}, "notes": ["The hull is built from a list of measured and predicted phases of these elements, in the same method. Most of those were relaxed by a learned potential and then loosely by DFT, which in a few left the potential's cell as it was.", "The formation energy leaves out zero-point energy, which matters with so much hydrogen, and in our tests those of compounds rich in N–H bonds lay 0.06 to 0.19 eV per atom below their measured enthalpies.", "The cohesive energy is relative to free atoms, and not to free molecules.", "An organic compound can lie far above the hull and still keep, since its bonds change only over high barriers.", "The groups are judged by their atoms' distances, and leave out bonds to metals.", "A label such as C1 counts that element's sites, in the structure's order.", "The formation energy is relative to graphite, H₂ molecules, O₂ molecules, N₂ molecules and solid Br₂.", "Our list of phases has no other structure of this formula, so none was compared.", "In a crystal of molecules, the gap in r²SCAN+rVV10 was typically 35 to 45% narrower than by G₀W₀ in our tests."], "structure": {"cell": {"a": 12.014, "b": 48.548, "c": 6.177}, "sites": [["C", "16b", 0.0573, 0.077, 0], ["C", "16b", 0.0581, 0.1054, 0.9804], ["C", "16b", 0.0903, 0.3247, 0.9197], ["C", "16b", 0.1099, 0.0612, 0.8431], ["C", "16b", 0.1122, 0.1164, 0.8007], ["H", "16b", 0.0171, 0.0672, 0.1375], ["H", "16b", 0.0525, 0.4912, 0.7487], ["H", "16b", 0.0188, 0.1185, 0.1002], ["H", "16b", 0.048, 0.2768, 0.1627], ["H", "16b", 0.0673, 0.023, 0.9801], ["H", "16b", 0.1062, 0.0212, 0.7211], ["O", "8a", 0, 0, 0.1471], ["N", "16b", 0.0897, 0.3516, 0.8974], ["N", "16b", 0.1203, 0.0317, 0.8643], ["Br", "16b", 0.0154, 0.3039, 0.7038], ["Br", "16b", 0.1223, 0.2249, 0.8002], ["Br", "16b", 0.122, 0.1552, 0.7699]], "relaxed_in": "r²SCAN+rVV10", "before_relaxation": {"source": "a measured one from the Crystallography Open Database", "space_group": "Fdd2", "cell": {"a": 12.123, "b": 48.809, "c": 6.262}, "sites": [["C", "16b", 0.0576, 0.0774, 0], ["C", "16b", 0.0588, 0.1054, 0.9802], ["C", "16b", 0.0904, 0.3251, 0.9259], ["C", "16b", 0.1109, 0.0615, 0.8452], ["C", "16b", 0.1134, 0.1162, 0.8063], ["H", "16b", 0.0219, 0.0691, 0.1144], ["H", "16b", 0.023, 0.4869, 0.7309], ["H", "16b", 0.0243, 0.1166, 0.08], ["H", "16b", 0.0625, 0.2772, 0.1411], ["H", "16b", 0.0741, 0.0261, 0.9659], ["H", "16b", 0.0978, 0.0244, 0.7388], ["O", "8a", 0, 0, 0.1501], ["N", "16b", 0.0866, 0.3523, 0.9035], ["N", "16b", 0.1183, 0.0319, 0.8618], ["Br", "16b", 0.0156, 0.3046, 0.7121], ["Br", "16b", 0.1186, 0.2252, 0.8039], ["Br", "16b", 0.123, 0.1549, 0.7773]]}}, "values": {"formation_energy_eV_per_atom": -0.18, "energy_above_hull_meV_per_atom": 218, "cohesive_energy_eV_per_atom": 4.3, "band_gap_eV": 3.69, "gap_is_direct": true, "least_direct_gap_eV": 3.69, "density_g_per_cm3": 2.52, "volume_Å3_per_atom": 13.65, "magnetic_order": "none", "covalent_groups_of_non_metals_per_formula_unit": {"C5H5Br2N2": 2, "H2O": 1}, "dimensions_of_bonding": 0, "is_polar": true, "nearest_neighbours_Å": {"H–O": 0.99, "H–N": 1.03, "C–H": 1.08, "C–N": 1.32, "C–C": 1.39, "C–Br": 1.9, "H–Br": 2.22}, "neighbours": {"C1 and C2": "1 H at 1.08 to 1.09 Å and 2 C at 1.39 Å (C–C–C 117 to 119°)", "C3 and C5": "1 N at 1.32 Å, 1 C at 1.39 Å (N–C–C 123 to 125°) and 1 Br at 1.90 Å", "C4": "2 C at 1.39 Å and 1 N at 1.45 Å", "H1 and H3": "1 C at 1.08 to 1.09 Å", "H2": "1 O at 0.99 Å, facing 1 Br at 2.22 Å (O–H···Br 162°)", "H4": "1 N at 1.05 Å, facing 1 Br at 2.22 Å (N–H···Br 168°)", "H5": "1 N at 1.05 Å, facing 1 O at 1.72 Å (N–H···O 163°)", "H6": "1 N at 1.03 Å, facing 1 Br at 2.50 Å (N–H···Br 142°)", "O": "2 H at 0.99 Å (101° apart)", "N1": "2 C at 1.32 Å (118° apart)", "N2": "3 H (1 at 1.03 and 2 at 1.05 Å) and 1 C at 1.45 Å", "Br1 and Br3": "1 C at 1.90 Å", "Br2": "2 H at 2.22 Å (94° apart)"}, "lowest_mixture_of_other_formulas": [{"formula": "NH4Br3", "space_group": "Pnma", "share_of_atoms": 0.364, "formation_energy_eV_per_atom": -0.467, "structure_is_by_analogy": true}, {"formula": "C", "share_of_atoms": 0.288}, {"formula": "NH4Br", "space_group": "P-43m", "share_of_atoms": 0.273, "formation_energy_eV_per_atom": -0.6, "structure_is_from": "the Materials Project"}, {"formula": "CO2", "space_group": "Pa-3", "share_of_atoms": 0.045, "formation_energy_eV_per_atom": -1.384, "structure_is_from": "the Materials Project"}, {"formula": "N2", "space_group": "P4_2/mnm", "share_of_atoms": 0.03, "formation_energy_eV_per_atom": -0.047, "structure_is_from": "the Materials Project"}], "energy_above_that_mixture_meV_per_atom": 218}, "measured": ["Measured at an unlisted temperature: a = 12.123 Å, b = 48.809 Å and c = 6.262 Å (Haddad et al., Acta Crystallographica E, 2004; COD 2204165). The relaxed volume is 2.8% smaller. In the measured cell, the relaxed fractional coordinates put every atom but H within 0.06 Å of its measured place, and every H within 0.44 Å. A measured place of H is often rough, above all where it was found with X-rays, which hardly see H and put it too near the atom that it is bonded to.", "Measured: volume 14.04 Å³/atom (293 K, diffraction)."], "notes_on_the_results": {"notes": ["DFT reaches this structure both by itself and after a learned potential has taken the relaxation's first steps. No distortion of lower symmetry was looked for, except any that an order of spins or orbitals brings, so the crystal may be unstable against one.", "The strongest bonds, judged by their lengths, form separate C₅H₅N₂Br₂ and H₂O groups and single Br atoms, and the shortest contact between those is H–O at 1.72 Å. Between atoms other than H it is O–N at 2.74 Å.", "The relaxed crystal is itself among the listed phases, and the Materials Project or the COD lists a sample in its space group.", "No moments survive from a start with parallel spins.", "The band gap is direct, at the zone-boundary point k = (0.5, 0.5, 0.5). The valence bands are as high at a point near k = (0.3, 0, 0.45), to within 0.01 eV. Here k is in the reciprocal axes of the conventional cell."]}, "run_times": {"relaxation_and_ground_state": ["The learned potential PET-MAD, first guess at the structure, which DFT may not use (66 atoms): 25 s on 4 vCPUs (Intel Xeon).", "r²SCAN+rVV10 single point, 2 runs (66 atoms, 15 k-points, spin-polarised): 20 to 29 s each on 16 vCPUs.", "r²SCAN+rVV10 relaxation, 4 runs (66 atoms): from 19 s (15 k-points, 4 steps) to 72 s (72 k-points, 2 steps) on 16 vCPUs, summing to 3.6 min.", "r²SCAN+rVV10 single point with band energies, 2 runs (66 atoms, 15 k-points): 27 s (bands at 19 k-points) and 44 s (bands at 32 k-points) on 16 vCPUs (AMD EPYC).", "Together these used 91 vCPU-minutes."]}}